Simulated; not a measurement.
{"material": "amorphous SiO₂/largely crystalline HfO₂ with an oxide layer of 50% Hg and 50% Sn", "family": "dipole layers between amorphous silica and largely crystalline hafnia", "design": {"dopant": "Hg", "codopant": "Sn", "share": 50}, "added_cations_1e14_per_cm2": {"Hg": 3.63, "Sn": 3.63}, "method": "Learned potentials made this structure. NEP89 quenched the two films, and PET-MAD relaxed them, and then, with every mass set to 25 u, melted the middle of the stack at 5000 K, held it at 3200 K for 4.5 ps, cooled it to 1400 K in 9 ps and then to 100 K, and relaxed it. r²SCAN at 500 eV (PAW, Γ point, dipole correction) then relaxed it for up to 12 steps, towards 0.12 eV/Å. Atoms tagged 0 stayed where the potentials put them, and those tagged 2 moved as one body. The undoped stacks' and crystalline oxides' values were calculated beforehand in the DFT code, with the same PAW files. A threshold shift is the vacuum step of a blank, which is the same stack with a layer of HfO₂, less this stack's.", "check_against_measurements": "This method missed its check: for six elements, differences between mean shifts were 0.32 V off, where 0.25 was allowed and predicting no change gives 0.44. That supports a large change's direction, and not its size. The other quantities are unchecked. No measured shift was compared for Hg. No measured shift was compared for Sn.", "limits": "There is no silicon channel, gate metal or fixed charge, and the layer was put at the interface by hand. The potentials have no explicit long-range electrostatics. PET-MAD's energies favour large dipoles more than r²SCAN's do, so it probably exaggerates differences between layers. The slab's free faces can set its gap. The melt's height is fixed by an assumed volume for each oxide, which the added thickness mostly repeats.", "note": "This is one small glass. Its step scatters from glass to glass by 0.6 to 1.2 V, depending on the layer, so only the mean of many is a prediction. A state's shares are as the DFT code divides it among the atoms, and another division would give other shares.", "zero_of_the_shifts": "The blank only adds HfO₂ to HfO₂, which should shift nothing, yet its vacuum step lies 0.26 ± 0.05 V from that of the stack with no layer, for an unknown cause. So the zero of these shifts is unsure by about that much, and those from the blank were mostly more negative than the measured ones.", "threshold_shift_of_all_cells_V": {"mean": -0.387, "standard_error": 0.074, "cells": 104, "mean_from_the_stack_with_no_layer": -0.126}, "r2SCAN": {"vacuum_step_hafnia_less_silica_eV": -0.987, "slab_gap_eV": 1.348, "highest_filled_state_shares": {"Si": 0.0, "O": 0.95, "Hf": 0.05, "Sn": 0.0, "Hg": 0.0}, "lowest_empty_state_shares": {"Si": 0.01, "O": 0.48, "Hf": 0.03, "Sn": 0.01, "Hg": 0.46}, "threshold_shift_V": -0.614, "largest_force_left_eV_per_angstrom": 1.047, "dopants": {"Hg": {"effective_coordination_number": 2.71, "oxygen_bond_angstrom": 2.104, "share_of_its_oxygens_on_Si": 0.5, "share_of_its_oxygens_on_Hf": 0.5}, "Sn": {"effective_coordination_number": 4.39, "oxygen_bond_angstrom": 1.973, "share_of_its_oxygens_on_Si": 0.25, "share_of_its_oxygens_on_Hf": 0.56}}, "Si_O_Si_bridges": 42, "oxygens_on_one_Si": 12, "O_O_bonds": 0}, "structure_from_the_learned_potentials": {"cell_angstrom": [10.5, 10.5, 29.0], "elements": "Si Si Si Si O Si O O O O O O O O Si O Si O O O O Si Si O Si O Si Si O Si O Si O O Si O O Si Si O Si O O O Si O Si O O O O O O O O Si O O O Si O O O O O O Si O O O Si O O O O Hf Hf Hf O O Hf O Hf O Hf O O Hf O O Hf Hf O O Hf Hf O O Hf Hf O O O O Hf O O Hf O Hf O O Hf O O O O O O O Hf O O O O Hf Hf O O O O O Hf Hf O O O O O O O O Hf Hf Sn O Hg O O O O Hg Sn O O O O O Sn Sn Hg Hg O O", "tags": "10110101010010101001100110010000001010010001110011011111001011010101111012222222211112211112212111111122111221212121221211121121221112221212222211111111111111111111", "positions_angstrom": [[3.674, 1.45, 11.585], [0.029, 0.477, 6.134], [5.611, 7.266, 17.764], [1.765, 9.942, 10.626], [0.359, 4.674, 5.494], [8.834, 2.722, 11.157], [9.82, 3.483, 7.516], [7.106, 9.375, 11.759], [0.684, 6.24, 7.704], [3.651, 2.607, 12.749], [0.181, 1.954, 5.482], [3.672, 9.9, 7.786], [0.001, 7.455, 9.944], [10.15, 7.222, 5.505], [3.264, 2.693, 8.963], [7.643, 7.976, 5.583], [10.31, 6.115, 9.056], [6.54, 6.491, 7.381], [8.519, 3.264, 5.214], [5.041, 0.802, 12.25], [1.006, 9.009, 11.734], [5.299, 6.483, 8.393], [2.772, 0.63, 7.184], [7.925, 1.339, 11.264], [7.224, 10.449, 10.577], [7.267, 3.893, 7.436], [9.726, 9.904, 8.654], [1.031, 3.792, 10.819], [4.418, 3.445, 7.885], [9.18, 8.419, 6.01], [9.658, 9.838, 5.334], [4.358, 3.107, 6.314], [4.987, 6.878, 5.303], [2.139, 1.494, 8.412], [2.537, 5.592, 12.655], [1.559, 10.446, 6.342], [5.752, 2.042, 14.598], [0.732, 6.16, 6.074], [6.57, 6.749, 5.793], [5.134, 7.983, 9.003], [3.713, 6.039, 5.965], [9.44, 8.628, 7.629], [3.912, 6.239, 7.569], [3.25, 9.4, 10.209], [4.518, 9.458, 9.163], [0.252, 4.988, 10.108], [8.556, 4.02, 8.391], [9.779, 0.637, 7.578], [2.399, 0.929, 18.688], [2.132, 6.729, 11.546], [2.232, 6.563, 5.572], [2.195, 0.786, 11.459], [5.469, 5.408, 9.575], [10.219, 6.721, 12.488], [8.231, 3.274, 9.746], [0.67, 7.423, 11.447], [7.074, 5.351, 5.143], [8.817, 5.601, 8.714], [4.12, 5.428, 12.504], [9.993, 3.36, 5.905], [10.484, 2.532, 10.907], [4.425, 7.943, 18.651], [3.708, 4.437, 5.617], [0.668, 10.007, 9.428], [3.584, 1.677, 6.226], [1.607, 4.29, 12.251], [7.146, 3.866, 5.811], [2.298, 3.668, 9.781], [7.128, 6.188, 12.055], [8.433, 10.028, 9.563], [5.252, 2.255, 13.11], [5.812, 2.971, 5.581], [9.973, 0.257, 14.223], [0.714, 6.679, 23.804], [7.718, 6.678, 23.797], [4.217, 0.06, 22.327], [5.966, 2.724, 23.427], [7.717, 0.062, 22.328], [5.967, 4.195, 22.035], [9.469, 6.723, 21.842], [9.466, 2.724, 23.434], [6.116, 3.307, 12.234], [6.278, 1.52, 16.464], [4.194, 5.457, 20.174], [9.434, 1.989, 19.897], [5.968, 6.722, 21.842], [9.468, 4.195, 22.043], [8.109, 9.666, 18.26], [8.514, 7.643, 14.087], [4.405, 0.184, 20.179], [8.64, 5.71, 13.172], [7.717, 5.31, 22.324], [7.713, 3.872, 23.855], [6.082, 0.087, 18.164], [0.717, 5.312, 22.33], [0.838, 9.648, 18.611], [9.063, 1.184, 18.143], [8.285, 2.538, 15.984], [2.632, 2.093, 16.757], [2.588, 6.554, 19.421], [9.928, 9.605, 17.092], [4.585, 2.903, 20.049], [2.464, 1.475, 21.845], [2.466, 9.448, 22.043], [9.384, 6.393, 19.599], [0.584, 3.032, 20.021], [5.143, 7.659, 16.192], [0.715, 0.062, 22.33], [5.969, 1.472, 21.844], [6.081, 1.445, 19.74], [2.463, 6.726, 21.846], [4.275, 0.875, 16.682], [4.217, 5.31, 22.326], [9.516, 8.334, 19.17], [4.218, 6.677, 23.8], [7.63, 0.0, 16.219], [9.466, 9.446, 22.038], [4.218, 3.87, 23.853], [7.554, 2.896, 20.067], [5.968, 9.444, 22.038], [5.956, 4.443, 19.487], [9.193, 5.262, 17.982], [1.959, 8.386, 19.595], [0.716, 1.429, 23.805], [2.359, 9.454, 17.242], [3.966, 9.979, 18.319], [2.467, 2.724, 23.43], [7.632, 5.534, 20.214], [7.715, 9.12, 23.855], [0.714, 9.122, 23.855], [0.339, 0.297, 20.184], [2.563, 3.485, 18.156], [2.511, 2.538, 19.892], [2.466, 7.974, 23.431], [4.217, 9.119, 23.854], [0.717, 3.872, 23.857], [7.764, 0.168, 20.157], [7.717, 1.429, 23.804], [0.094, 4.741, 15.375], [4.216, 1.428, 23.799], [2.467, 4.196, 22.041], [9.466, 1.475, 21.848], [5.967, 7.972, 23.427], [9.466, 7.973, 23.428], [1.947, 5.13, 15.89], [2.255, 6.271, 17.45], [3.318, 8.404, 15.232], [6.113, 2.804, 17.997], [7.053, 7.975, 17.978], [2.294, 6.122, 14.182], [4.148, 1.965, 10.101], [6.847, 7.686, 15.084], [9.52, 0.881, 16.107], [8.79, 3.829, 12.322], [5.812, 10.369, 9.658], [0.762, 5.798, 20.096], [7.773, 5.184, 14.915], [3.032, 3.568, 15.518], [8.892, 4.399, 16.278], [5.7, 5.059, 11.474], [8.54, 9.782, 13.127], [1.303, 9.697, 14.387], [5.758, 5.676, 17.936], [0.834, 1.629, 16.236]]}, "structure_after_r2SCAN": {"cell_angstrom": [10.5, 10.5, 29.0], "elements": "Si Si Si Si O Si O O O O O O O O Si O Si O O O O Si Si O Si O Si Si O Si O Si O O Si O O Si Si O Si O O O Si O Si O O O O O O O O Si O O O Si O O O O O O Si O O O Si O O O O Hf Hf Hf O O Hf O Hf O Hf O O Hf O O Hf Hf O O Hf Hf O O Hf Hf O O O O Hf O O Hf O Hf O O Hf O O O O O O O Hf O O O O Hf Hf O O O O O Hf Hf O O O O O O O O Hf Hf Sn O Hg O O O O Hg Sn O O O O O Sn Sn Hg Hg O O", "tags": "10110101010010101001100110010000001010010001110011011111001011010101111012222222211112211112212111111122111221212121221211121121221112221212222211111111111111111111", "positions_angstrom": [[3.611, 1.419, 11.536], [0.029, 0.477, 6.134], [5.215, 6.54, 17.645], [1.752, 9.863, 10.648], [0.359, 4.674, 5.494], [8.811, 2.553, 11.055], [9.82, 3.483, 7.516], [6.789, 9.216, 11.443], [0.684, 6.24, 7.704], [3.607, 2.58, 12.697], [0.181, 1.954, 5.482], [3.672, 9.9, 7.786], [0.026, 7.331, 10.066], [10.15, 7.222, 5.505], [3.253, 2.702, 8.932], [7.643, 7.976, 5.583], [10.323, 6.07, 9.069], [6.54, 6.491, 7.381], [8.519, 3.264, 5.214], [4.958, 0.733, 12.203], [1.071, 8.921, 11.78], [5.299, 6.483, 8.393], [2.772, 0.63, 7.184], [7.835, 1.223, 11.185], [7.128, 10.394, 10.413], [7.267, 3.893, 7.436], [9.726, 9.904, 8.654], [0.98, 3.671, 10.739], [4.418, 3.445, 7.885], [9.18, 8.419, 6.01], [9.658, 9.838, 5.334], [4.358, 3.107, 6.314], [4.987, 6.878, 5.303], [2.139, 1.494, 8.412], [2.501, 5.298, 12.727], [1.559, 10.446, 6.342], [5.495, 1.817, 14.604], [0.732, 6.16, 6.074], [6.57, 6.749, 5.793], [5.138, 7.979, 9.006], [3.713, 6.039, 5.965], [9.44, 8.628, 7.629], [3.912, 6.239, 7.569], [3.248, 9.367, 10.205], [4.494, 9.439, 9.133], [0.181, 4.896, 10.115], [8.556, 4.02, 8.391], [9.779, 0.637, 7.578], [1.816, 0.115, 18.337], [2.05, 6.565, 11.817], [2.232, 6.563, 5.572], [2.146, 0.761, 11.402], [5.461, 5.4, 9.587], [10.174, 6.785, 12.723], [8.179, 3.24, 9.73], [0.664, 7.355, 11.576], [7.074, 5.351, 5.143], [8.817, 5.601, 8.714], [4.084, 5.283, 12.509], [9.993, 3.36, 5.905], [10.444, 2.397, 10.753], [4.042, 7.255, 18.535], [3.708, 4.437, 5.617], [0.643, 9.937, 9.456], [3.584, 1.677, 6.226], [1.525, 4.09, 12.21], [7.146, 3.866, 5.811], [2.264, 3.679, 9.729], [7.149, 5.95, 12.022], [8.415, 9.963, 9.538], [5.16, 2.15, 13.097], [5.812, 2.971, 5.581], [9.426, -0.508, 14.222], [0.17, 6.032, 23.654], [7.174, 6.031, 23.647], [3.673, -0.588, 22.177], [5.422, 2.077, 23.277], [7.173, -0.586, 22.178], [5.422, 3.548, 21.884], [8.925, 6.076, 21.692], [8.922, 2.077, 23.284], [6.11, 3.204, 12.321], [5.7, 0.906, 16.347], [3.663, 4.807, 20.014], [8.899, 1.383, 19.788], [5.424, 6.075, 21.692], [8.923, 3.548, 21.893], [7.554, 9.026, 18.166], [8.204, 7.265, 14.15], [3.768, -0.455, 19.998], [8.621, 5.389, 13.125], [7.173, 4.662, 22.174], [7.169, 3.225, 23.704], [5.524, -0.669, 18.105], [0.173, 4.664, 22.18], [0.27, 9.083, 18.481], [8.763, 0.363, 18.084], [7.895, 2.013, 16.049], [2.103, 1.22, 16.453], [2.1, 5.977, 19.412], [9.474, 8.896, 16.851], [3.972, 2.217, 19.882], [1.919, 0.828, 21.695], [1.922, 8.8, 21.893], [8.836, 5.829, 19.454], [0.089, 2.376, 19.823], [4.76, 6.944, 16.09], [0.171, -0.585, 22.18], [5.424, 0.825, 21.694], [5.504, 0.766, 19.616], [1.919, 6.079, 21.696], [3.824, 0.086, 16.468], [3.673, 4.663, 22.176], [9.098, 7.802, 19.071], [3.674, 6.029, 23.65], [7.106, -0.575, 16.191], [8.922, 8.799, 21.888], [3.673, 3.222, 23.703], [7.015, 2.223, 19.898], [5.423, 8.797, 21.888], [5.433, 3.768, 19.38], [8.776, 4.736, 17.824], [1.674, 7.938, 19.202], [0.172, 0.782, 23.655], [1.86, 8.772, 16.699], [3.467, 9.214, 18.187], [1.922, 2.076, 23.28], [7.112, 4.869, 20.056], [7.171, 8.473, 23.705], [0.169, 8.474, 23.705], [-0.083, -0.324, 20.072], [2.01, 2.678, 17.842], [1.969, 1.719, 19.657], [1.921, 7.327, 23.281], [3.673, 8.472, 23.704], [0.173, 3.225, 23.707], [7.235, -0.474, 20.008], [7.173, 0.782, 23.654], [-0.138, 4.313, 15.329], [3.672, 0.78, 23.649], [1.923, 3.549, 21.891], [8.922, 0.828, 21.698], [5.423, 7.325, 23.277], [8.922, 7.326, 23.278], [1.687, 4.237, 16.013], [1.948, 5.563, 17.41], [2.452, 7.286, 15.538], [5.542, 2.085, 17.906], [6.665, 7.23, 17.92], [2.299, 5.551, 14.354], [4.128, 2.001, 10.095], [6.496, 7.116, 15.099], [8.989, 0.292, 15.987], [8.808, 3.581, 12.288], [5.762, 10.443, 9.482], [0.237, 5.276, 19.912], [7.657, 4.767, 14.736], [2.648, 2.741, 15.305], [8.625, 3.835, 16.122], [5.644, 4.894, 11.441], [7.979, 9.46, 12.964], [-0.124, 8.072, 14.851], [5.305, 4.947, 17.794], [0.236, 1.125, 16.057]]}, "run_times": ["melt and quench of 2 cells with the learned potential PET-MAD, 64 runs (164 atoms): 2,399 to 5,592 s each on 4 vCPUs (AMD EPYC, Intel Xeon).", "r²SCAN relaxation, 123 runs (164 atoms): 128 to 1,615 s each on 16 vCPUs (AMD EPYC, Intel Xeon).", "HSE06 single point, 4 runs (164 atoms): 412 to 1,012 s each on 16 vCPUs (AMD EPYC, Intel Xeon)."]}